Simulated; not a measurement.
{"formula": "Mg3Ir3Zn2B", "space_group": "P-62m", "property": "Mössbauer parameters", "of": {"nucleus": "193Ir"}, "method": {"name": "r²SCAN", "program": "dft", "known_error": "These runs use's own PAW data, which differ from the ground state's."}, "notes": ["Spin–orbit coupling is left out, which can move the gradients at and beside Ir. In our tests it moved some heavy elements' by next to nothing, and Bi's in Bi₂Se₃ by over half."], "structure": {"cell": {"a": 6.891, "c": 2.986}, "sites": [["Mg", "3f", 0.3813, 0, 0], ["Ir", "3g", 0.7557, 0, 0.5], ["Zn", "2d", "1/3", "2/3", 0.5], ["B", "1a", 0, 0, 0]], "relaxed_in": "r²SCAN", "starting_structure": "a calculated one from the Alexandria database"}, "values": {"sites": {"Ir": {"isomer_shift_mm_per_s": -0.4, "quadrupole_splitting_mm_per_s": 0.67, "Vzz_1e21_V_per_m2": 3.93, "asymmetry": 0.8, "Vzz_axis": "at right angles to c"}}}, "ground_state": {"method": "r²SCAN", "program": "dft", "energy_above_hull_meV_per_atom": 29, "magnetic_order": "none"}, "notes_on_the_results": {"notes": ["The parameters are for atoms at rest. Velocities are for the γ ray of 73 keV. The splitting has the sign of eQVzz, for the ground level's tabulated quadrupole moment Q of +751 mb (Stone, IAEA, INDC(NDS)-0833, 2021).", "By Löwdin's projections in the DFT code, Ir's d orbitals hold 8.35 electrons, and dxy + dx²−y² − (dxz + dyz)/2 − dz² is −0.27, with z along the axis of Vzz. These counts move charge from anions to cations, so they compare only between sites with like neighbours, and to about 0.03 electron. A positive imbalance makes Vzz more positive, but uneven p orbitals, which aren't counted, often outweigh it.", "The isomer shift is against Ir metal, from the density at the nucleus by a straight line that is fitted to the measured shifts of 7 sites. So few sites make the known error itself unsure, and five of them are complex ions, which we calculated in salts of our own choice."]}, "run_times": {"this_property": ["r²SCAN single point with electric field gradients (9 atoms, 3,888 k-points): 56 s on 4 vCPUs (Intel Xeon).", "r²SCAN single point with electric field gradients on a coarser k-mesh as a check (9 atoms, 1,701 k-points): 29 s on 4 vCPUs (Intel Xeon).", "r²SCAN single point (9 atoms, 833 k-points): 28 s on 4 vCPUs (AMD EPYC).", "Together these used 7.5 vCPU-minutes."]}}